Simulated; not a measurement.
{"property": "the formation energy and dipole of a step, from a vicinal face", "crystal": "bcc W", "terrace": "(110)", "step": "the step along [1-10]", "vicinal_face": "(5 5 -2)", "PBEsol_sizes_ang": {"terraces' width": 7.89, "step's period": 4.46, "step's height": 2.23}, "series": ["The step along [1-10] on W(110), by the terraces' width", "The step along [1-10] between (110) terraces, on the (5 5 -2) faces of bcc crystals, by the crystal"], "method": "Plane-wave PAW DFT in VASP 6.6.1, in r²SCAN+rVV10, PBEsol, RPBE and LDA, with the dataset W_sv (made for PBE), a cutoff of 400 eV and 0.3 eV of first-order Methfessel–Paxton smearing, from which the energies are extrapolated to none. In rVV10, b is 11.95. PBEsol relaxed the atoms, keeping their symmetry, until no force passed 0.010 eV/Å, with rough real-space projectors and 24 k-points in the whole zone. Each method's energy is a single point on that structure, stretched to the method's own bulk lattice, on 104 k-points in PBEsol and as dense a mesh in the others. Each slab's energy includes a small correction for the truncation of its Ewald sum. The runs have no spin. There is no spin–orbit, zero-point or thermal term. No reconstruction was tried, though some real faces and edges have one.", "definitions": "A vicinal face is a regular staircase of terraces and steps, each one layer high. The step's energy is the face's energy less that of its terraces, for each period or length of step, so it includes the steps' interaction at this spacing. The terraces' part is read from a straight line through the energies of relaxed flat slabs of 4 to 12 layers, whose single points have 1505 k-points, at as many W atoms for the area projected on the terrace. That fit, and the mean that gives the terrace's work function, weight the thicker slabs more. The dipole is the fall in the work function from the flat terrace's, times the face's area for each period of step and the vacuum's permittivity, and is positive with its positive end outward. Each slab was cut from the bulk crystal with a centre of inversion, so that its two faces are alike, and no atom is held. Lengths are in Å, and atoms are listed from the outermost in. Neighbours are those within 3.28 Å as cut. An atom's move and the mean change in its distances to them are from the slab as cut. Its d centre is the mean energy of its filled d states, relative to the Fermi level.", "known_errors": "This method missed our check against 13 measured step energies, some of which are free energies at high temperature. r²SCAN+rVV10's median error was 17% (PBEsol 11%, LDA 14%, RPBE 41%), within our mark of 20%, but only 61% of clearly different pairs came in the right order, where we asked for 80%. Its eight values on Cu, Ag, Pt and Pb were all within 20%, and two on TiN(100) within 31%. On Nb(110) it was five times the measured value, whose surface probably held oxygen. Its dipoles were 28% under the measured one on Cu(111), and 76% under on Pt(111). In PBEsol tests, steps' energies on Cu(111), Cu(100), Ru(0001), Mo(110) and Ir(111) stayed within ±1.5% in slabs 16 to 24 Å thick. Al's were up to 17% higher at 18 Å than at 24 Å with a denser k-mesh and wider smearing, and their dipoles were up to 3.5 times as large, or of the other sign. From 24 to 36 Å, four of Al's then stayed within ±3%, though their dipoles still moved by 10 to 28%. One on Ir(110) varied by ±9% from 18 to 30 Å, one on Pb(100) by ±10% from 18 to 24 Å, and one on Pb(111) by ±13% from 18 to 36 Å. On wide terraces of Cu and Ag, a k-mesh 1.7 times as dense each way moved them by 1 to 3%. Relaxing in each method moved those on Cu, Ru, Mo and TiN(100) by at most 0.5%. None of 13 steps found a lower structure when shaken in a cell twice as long.", "step_energy_meV_per_period": {"r²SCAN+rVV10": 1099, "PBEsol": 1046, "RPBE": 919, "LDA": 1041}, "step_energy_meV_per_ang": {"r²SCAN+rVV10": 245.4, "PBEsol": 234.3, "RPBE": 203.2, "LDA": 234.3}, "agreement": "The methods agree on its sign, and their range is 18% of their mean.", "changes_in_PBEsol's_energy_per_period_in_numerical_checks": {"a slab about 13 Å thick in place of 18": "+21 meV (2%)", "a k-mesh about 1.25 times as coarse each way": "+4 meV (0%)", "the two flat slabs of the nearest thicknesses in place of the line through all": "-3 meV (0%)"}, "trial_with_spin": "In r²SCAN+rVV10, on the relaxation's k-mesh and begun with 1 μB on each transition-metal atom, the thinner slab kept no moment over 0.05 μB.", "vicinal_face's_surface_energy_J_per_m2": {"r²SCAN+rVV10": 4.197, "PBEsol": 3.897, "RPBE": 3.375, "LDA": 3.954}, "vicinal_face's_work_function_eV": {"r²SCAN+rVV10": 4.48, "PBEsol": 4.44, "RPBE": 4.21, "LDA": 4.62}, "step_dipole_debye_per_period": {"r²SCAN+rVV10": 0.481, "PBEsol": 0.444, "RPBE": 0.446, "LDA": 0.423}, "change_in_PBEsol's_dipole_on_the_thinner_slab": "+0.007 debye (2%)", "in_PBEsol": {"missing_neighbours_per_period_beyond_the_terraces'": 4.0, "estimate_from_the_terrace's_energy_and_square_roots_of_neighbour_counts_meV_per_period": 1792, "fall_in_the_step's_energy_by_relaxation_meV_per_period": 448, "slab": {"face": "(5 5 -2)", "atoms": {"W": 40}, "thickness_in_the_terrace's_layers": 8.0, "cell_ang": [[4.464, 0.0, 0.0], [0.0, 8.201, 0.0], [0.0, 0.0, 28.8]], "upper_face's_atoms_that_lack_neighbours": ["W at 3.35 4.88 22.56; 7 neighbours; moved by +0.00 -0.13 -0.22; bonds -4.0%; d centre -2.14 eV", "W at 1.12 3.46 22.20; 9 neighbours; moved by +0.00 -0.04 -0.15; bonds -2.2%; d centre -2.48 eV", "W at 3.35 1.93 21.80; 10 neighbours; moved by +0.00 -0.05 -0.11; bonds -1.8%; d centre -2.54 eV", "W at 1.12 0.46 21.43; 10 neighbours; moved by +0.00 +0.00 -0.06; bonds -1.3%; d centre -2.45 eV", "W at 3.35 7.13 21.05; 11 neighbours; moved by +0.00 -0.01 +0.00; bonds -0.7%; d centre -2.62 eV", "W at 1.12 5.67 20.71; 13 neighbours; moved by +0.00 +0.05 +0.08; bonds -0.5%; d centre -2.85 eV"]}}, "terrace's_surface_energy_J_per_m2": {"r²SCAN+rVV10": 3.865, "PBEsol": 3.574, "RPBE": 3.1, "LDA": 3.631}, "terrace's_work_function_eV": {"r²SCAN+rVV10": 4.97, "PBEsol": 4.9, "RPBE": 4.66, "LDA": 5.06}, "bulk_lattices_ang": {"r²SCAN+rVV10": {"a": 3.168}, "PBEsol": {"a": 3.156}, "RPBE": {"a": 3.198}, "LDA": {"a": 3.142}}, "run_times": ["r²SCAN+rVV10 fit of a bulk lattice, in VASP (1 atoms): 93 s on 16 vCPUs (AMD EPYC).", "PBEsol fit of a bulk lattice, in VASP (1 atoms): 35 s on 16 vCPUs (AMD EPYC).", "RPBE fit of a bulk lattice, in VASP (1 atoms): 32 s on 16 vCPUs (AMD EPYC).", "LDA fit of a bulk lattice, in VASP (1 atoms): 31 s on 16 vCPUs (AMD EPYC).", "PBEsol relaxation of a slab, in VASP (40 atoms): 912 s on 32 vCPUs (AMD EPYC).", "r²SCAN+rVV10 single point of a slab, in VASP (40 atoms): 2,241 s on 32 vCPUs (AMD EPYC).", "PBEsol relaxation of a slab, in VASP, 10 runs (4 to 29 atoms): 113 to 1,343 s each on 16 vCPUs (AMD EPYC, Intel Xeon).", "r²SCAN+rVV10 single point of a slab, in VASP, 10 runs (4 to 29 atoms): 396 to 3,182 s each on 16 vCPUs (AMD EPYC, Intel Xeon).", "PBEsol single point of a slab, in VASP, 2 runs (40 atoms): 679 to 1,522 s each on 32 vCPUs (AMD EPYC, Intel Xeon).", "PBEsol single point of a slab, in VASP, 10 runs (4 to 29 atoms): 134 to 1,308 s each on 16 vCPUs (AMD EPYC, Intel Xeon).", "RPBE single point of a slab, in VASP (40 atoms): 1,144 s on 32 vCPUs (Intel Xeon).", "RPBE single point of a slab, in VASP, 9 runs (4 to 12 atoms): 177 to 1,375 s each on 16 vCPUs (AMD EPYC, Intel Xeon).", "LDA single point of a slab, in VASP (40 atoms): 1,178 s on 32 vCPUs (AMD EPYC).", "LDA single point of a slab, in VASP, 9 runs (4 to 12 atoms): 132 to 1,572 s each on 16 vCPUs (AMD EPYC)."]}